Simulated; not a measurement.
{"formula": "Cs5SbS4Br2", "space_group": "Amm2", "property": "band gap", "method": {"name": "HSE06, without phonons or spin–orbit coupling, but for the values that name the coupling", "program": "dft", "known_error": "In our tests on 150 semiconductors to which it gave 1 to 4 eV, HSE06 missed the measured gap by 0.3 eV on average, and was up to about 1 eV too narrow in ionic ones."}, "notes": ["The change that spin–orbit coupling makes to the gap is from HSE06 made self-consistent with it.", "Coordinates of k are in the reciprocal axes of the conventional cell."], "values": {"band_gap_eV": 3.58, "gap_type": "indirect, but nearly direct", "valence_top_at": "zone-boundary point k = (0, 0.5, 0.5)", "conduction_bottom_at": "Γ", "least_direct_gap_eV": 3.59, "least_direct_gap_at": "Γ", "band_gap_with_spin_orbit_eV": 3.58, "least_direct_gap_with_spin_orbit_eV": 3.59}, "structure": {"cell": {"a": 10.574, "b": 11.447, "c": 8.297}, "sites": [["Cs", "2a", 0, 0, 0], ["Cs", "8f", 0.2683, 0.1871, 0.4687], ["Sb", "2b", 0.5, 0, 0.9445], ["S", "4c", 0.3179, 0, 0.1063], ["S", "4e", 0.5, 0.1627, 0.7735], ["Br", "4d", 0, 0.2322, 0.7229]], "relaxed_in": "r²SCAN+rVV10", "starting_structure": "a calculated one from the Alexandria database"}, "ground_state": {"method": "r²SCAN+rVV10", "program": "dft", "energy_above_hull_meV_per_atom": 74, "band_gap_eV": 2.81, "band_gap_with_spin_orbit_eV": 2.81, "magnetic_order": "none"}, "run_times": {"this_property": ["HSE06 single point with band energies (12 atoms, 24 k-points, bands at 3 k-points): 11 s on 32 vCPUs (AMD EPYC).", "HSE06 single point (12 atoms, 8 k-points): 14 s on 16 vCPUs (Intel Xeon).", "HSE06+SOC single point (12 atoms, 8 k-points): 34 s on 16 vCPUs (Intel Xeon).", "Together these used 19 vCPU-minutes."]}}